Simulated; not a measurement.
{"material": "A free film of α (corundum, R-3c) Ga2O3 with (0001) faces, 8 layers of cations thick, at its crystal's own lattice, bare", "series": ["A free film of a compound in the phase α (corundum, R-3c) with (0001) faces, 8 layers of cations thick, at its crystal's own lattice, bare. What changes is the compound.", "A free film of α (corundum, R-3c) Ga2O3 with (0001) faces, at its crystal's own lattice, bare. What changes is the thickness."], "method": "Plane-wave PAW DFT in VASP 6.6.1, with static nuclei and a 600 eV cutoff, on a neutral periodic film of Ga16O24 with 14 Å of vacuum and a dipole correction. It was cut from the crystal's r²SCAN+rVV10 structure (indexed on a cell of 4.991, 4.991 and 13.437 Å at 90.0°, 90.0° and 120.0°), with a face of 4.991 × 4.991 Å at 60.0°. Energies are on a 2×4 k-mesh that is shifted off Γ. Levels are on a 4×4 one with Γ, which can miss a band's edge, and so are HSE06's energies, as differences from r²SCAN+rVV10's. One-shot HSE06 is HSE06's energy and levels on r²SCAN+rVV10's orbitals, without self-consistency. There is no vibrational energy, substrate or electrode. The learned potential PET-MAD, with an electrostatic term of ours, relaxed 321 arrangements of a face on 2 cuts of the crystal, with the inside held, and then 15 whole films. With its steps, r²SCAN+rVV10 relaxed 1 structure. No larger cell was searched, and no other phase unless the film fell into it. Every atom was free, with no symmetry. The other functionals' values are single points on that structure and on its crystal's. By our own marks, a film keeps its phase if at most a twentieth of its middle layers' bonds break, as few are new, and as vectors they lie within 0.35 Å of the crystal's on average. A bond that moves by over 1.2 Å counts as broken.", "known_errors": ["r²SCAN+rVV10's bare surface energies, as means over Wulff shapes, against 17 measured on oxides, nearly all by calorimetry on powders: 28% off on average (our mark is 25%), and 7 are too large in size; the changes between them are 79% off (mark 50%), and 37 of 49 go the right way. This missed our marks. The measurements disagree too: monoclinic ZrO2 has 3.45 J/m² by its heat of solution (Radha et al., 2009), and 1.93 by that of adsorbing water (Drazin and Castro, 2015).", "r²SCAN+rVV10's shifts of the outer atoms, against 18 from diffraction on TiO2, Al2O3, MgO and ZnO: 64% off on average (our mark is 40%), and 12 are too large in size; 16 of 18 have the right sign. This missed our marks.", "The crystals' ionisation energies in HSE06, one-shot or self-consistent, against 9 from photoemission on oxides and GaN: 7% off on average (our mark is 10%), and 3 are too large in size; the changes between them are 71% off (mark 50%), and 24 of 27 go the right way. This missed our marks.", "A search with twice the effort, from another seed, found a lower form, by over 0.02 J/m², in 0 of 40 bare films that keep their phase. The largest gain was 0.00 J/m², or 0% of their mean surface energy.", "The records give the forms so found, but a film with no such start may have missed as much.", "In PBEsol, Quantum ESPRESSO's energies for each area differ from VASP's by 1.1% on average, in 82 of our bare films.", "On average over the 11 of our bare Ga2O3 films that had both, one-shot HSE06 differs from self-consistent HSE06 by 0.3% in the energy for each area, +0.09 eV (+1.2%) in the ionisation energy and +0.02 eV (+0.5%) in the gap."], "thickness_at_the_crystal's_density_nm": 1.79, "r²SCAN+rVV10_phase": "Of the 72 bonds that its middle has as cut, it has broken 0, and it has made 0 new. As vectors they lie 0.04 Å from the crystal's. The coordination there is 5.7. So it keeps its phase.", "energies": {"about": "The film's energy over that of its crystal, for the area of its two faces, so it's their mean.", "surface_energy_J_per_m2": {"r²SCAN+rVV10": 1.503, "r²SCAN": 1.262, "PBEsol": 1.11, "LDA": 1.291, "one-shot HSE06": 1.067, "spread_as_percent_of_the_main_value": 29}, "the_compound's_usual_phase": "β (C2/m)", "the_film's_energy_over_that_phase's_crystal_meV_per_cation": {"r²SCAN+rVV10": 251.6, "r²SCAN": 241.0, "PBEsol": 211.5, "LDA": 211.1, "one-shot HSE06": 251.9}, "its_own_crystal's_part_of_that_meV_per_cation": {"r²SCAN+rVV10": -1.3, "r²SCAN": 28.6, "PBEsol": 24.7, "LDA": -6.1, "one-shot HSE06": 72.4}}, "r²SCAN+rVV10_stress": {"about": "The film's stress beyond its crystal's, as the mean of its two faces. It's positive where a face would shrink, and x is along the cell's first axis.", "surface_stress_N_per_m": {"xx": -2.99, "yy": -2.98, "xy": 0.0}}, "levels_eV": {"the_top's_vacuum_over_the_bottom's": {"r²SCAN+rVV10": 0.0, "r²SCAN": 0.0, "PBEsol": 0.0, "LDA": 0.0}, "about_the_edges": "Against the vacuum beside each face. The film's own edges are its last filled and first empty levels, wherever in the film they lie. The crystal's edges are those of the bulk, placed by the mean potential at the middle layers' cations, so they leave out surface states and confinement.", "the_film's_own_edges": {"r²SCAN+rVV10": {"top": {"ionisation_energy": 7.11, "electron_affinity": 3.61}, "bottom": {"ionisation_energy": 7.11, "electron_affinity": 3.61}, "gap": 3.5}, "one-shot HSE06": {"top": {"ionisation_energy": 7.94, "electron_affinity": 3.31}, "bottom": {"ionisation_energy": 7.94, "electron_affinity": 3.31}, "gap": 4.63}}, "the_crystal's_edges": {"r²SCAN+rVV10": {"top": {"ionisation_energy": 7.21, "electron_affinity": 3.7}, "bottom": {"ionisation_energy": 7.21, "electron_affinity": 3.7}, "gap": 3.51}, "one-shot HSE06": {"top": {"ionisation_energy": 8.0, "electron_affinity": 3.39}, "bottom": {"ionisation_energy": 8.0, "electron_affinity": 3.39}, "gap": 4.6}}}, "r²SCAN+rVV10_structure": {"about": "Coordinations are Hoppe's effective ones, with their weighted bond lengths. An anion's charge is Bader's, with its hydrogens'. A face's anions are those down to 1.2 Å under its outer layer of cations. As cut, each layer has cations at more than one height, and the spacings are between the layers' mean heights, not between single planes.", "space_group_within_0.05_A": "P-3", "its_cut_leaves_two_like_faces": true, "the_crystal": {"coordination": 5.7, "bond_A": 1.984, "bader_charge_e": 1.98, "anions": ["6 O on 4 cations at 2.00 Å, -1.32 e"]}, "layers_of_cations_from_the_top": {"coordination": [4.3, 5.9, 5.7, 5.7, 5.7, 5.7, 5.9, 4.3], "bond_A": [1.891, 1.988, 1.987, 1.983, 1.983, 1.988, 1.988, 1.891], "bader_charge_e": [1.91, 1.98, 1.97, 1.98, 1.98, 1.97, 1.98, 1.91]}, "spacings_between_them_A": [2.301, 2.258, 2.223, 2.258, 2.301, 1.78], "their_changes_from_the_crystal's_percent": [-20.6, 2.8, 0.8, -0.7, 0.8, 2.7, -20.5], "each_face's_anions_and_any_foreign_ones_inside": {"top": ["3 O on 3 cations at 1.89 Å, -1.26 e"], "bottom": ["3 O on 3 cations at 1.89 Å, -1.26 e"]}, "cell_A": [[4.991, 0.0, 0.0], [2.495, 4.322, 0.0], [0.0, 0.0, 29.9]], "fractional_positions": {"Ga": "0.9999 0.0014 0.7655; 0.3333 0.3347 0.7328; 0.6667 0.6679 0.7210; 0.0000 0.0008 0.6583; 0.3334 0.3340 0.6403; 0.6668 0.6672 0.5851; 0.0002 0.0004 0.5644; 0.3336 0.3337 0.5099; 0.6669 0.6670 0.4901; 0.0003 0.0002 0.4356; 0.3336 0.3334 0.4150; 0.6670 0.6667 0.3597; 0.0004 0.9999 0.3417; 0.3340 0.3330 0.2790; 0.6674 0.6663 0.2672; 0.0008 0.9996 0.2345", "O": "0.9854 0.3643 0.7626; 0.6518 0.9867 0.7625; 0.3628 0.6532 0.7625; 0.6425 0.3352 0.6875; 0.3341 0.0244 0.6875; 0.0234 0.6434 0.6875; 0.3027 0.6959 0.6121; 0.6953 0.0028 0.6121; 0.0023 0.3032 0.6121; 0.6668 0.3643 0.5374; 0.3640 0.9699 0.5374; 0.9697 0.6670 0.5374; 0.3336 0.6364 0.4626; 0.6365 0.0307 0.4626; 0.0307 0.3336 0.4626; 0.3051 0.9979 0.3880; 0.9982 0.6974 0.3880; 0.6977 0.3048 0.3880; 0.6664 0.9764 0.3125; 0.9772 0.3573 0.3125; 0.3580 0.6658 0.3125; 0.6379 0.3478 0.2375; 0.0154 0.6368 0.2375; 0.3490 0.0144 0.2374"}}, "run_times": ["a crystal's r²SCAN+rVV10 relaxation in VASP, with steps from PET-MAD, 2 runs (10 atoms): 616 to 629 s each on 16 vCPUs (AMD EPYC).", "a search of the faces with the learned potential PET-MAD, 3 runs (40 atoms): 82 to 131 s each on 16 vCPUs (AMD EPYC, Intel Xeon).", "a film's r²SCAN+rVV10 relaxation in VASP, with steps from PET-MAD (40 atoms): 1,231 s on 16 vCPUs (AMD EPYC).", "relaxations with the learned potential PET-MAD (40 atoms): 46 s on 8 vCPUs (AMD EPYC).", "a film's single points in VASP, in r²SCAN+rVV10, r²SCAN, PBEsol and the LDA, with Bader's charges by critic2 (40 atoms): 1,143 s on 16 vCPUs (AMD EPYC).", "a film's one-shot HSE06 single point in VASP, after one in r²SCAN+rVV10 (40 atoms): 2,018 s on 16 vCPUs (AMD EPYC).", "a crystal's single points in VASP, in r²SCAN+rVV10, r²SCAN, PBEsol and the LDA, with Bader's charges by critic2 (10 atoms): 404 s on 8 vCPUs (AMD EPYC).", "a crystal's one-shot HSE06 single point in VASP, after one in r²SCAN+rVV10, 3 runs (10 atoms): 357 to 464 s each on 16 vCPUs (AMD EPYC, Intel Xeon).", "a crystal's single points in VASP, in r²SCAN+rVV10, r²SCAN, PBEsol and the LDA, with Bader's charges by critic2, 2 runs (10 atoms): 281 to 400 s each on 16 vCPUs (AMD EPYC, Intel Xeon)."]}